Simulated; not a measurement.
{"formula": "TiCu2Ga3", "space_group": "Cmmm", "property": "Bader charges", "method": {"name": "r²SCAN, with Bader's analysis of the density", "program": "our DFT code", "known_error": "In our tests on over 100 crystals, our DFT code's and VASP's mean charges of an element differed by 0.01 e in the median, and by about 0.3 e at most, in perchlorates, where our DFT code's match a calculation with all the electrons."}, "notes": ["Sites are numbered by element in the order of the structure's list, and are given only where an element's atoms differ by 0.05 e or more.", "A Bader charge is not an oxidation state: in a salt it's usually smaller, and in an alloy it also counts how the atoms share the space.", "Our own script averages the atoms' charges, and gives any maximum of the density on a bond between two like atoms of a non-metal or metalloid to those atoms.", "Electrons between the atoms, as in an electride, count as an atom's unless the density has a maximum there."], "structure": {"cell": {"a": 3.811, "b": 11.663, "c": 3.783}, "sites": [["Ti", "2a", 0, 0, 0], ["Cu", "4i", 0, 0.3205, 0], ["Ga", "2c", 0.5, 0, 0.5], ["Ga", "4j", 0, 0.1675, 0.5]], "relaxed_in": "r²SCAN", "starting_structure": "a calculated one from the Alexandria database"}, "values": {"mean_charges_e": {"Ti": 1.23, "Cu": -0.27, "Ga": -0.23}, "charges_of_unlike_sites_e": {"Ga1": -0.4, "Ga2": -0.15}, "mean_basin_volumes_Å3": {"Ti": 10.7, "Cu": 13.4, "Ga": 15.5}}, "ground_state": {"method": "r²SCAN", "program": "our DFT code", "energy_above_hull_meV_per_atom": 66, "magnetic_order": "none"}, "run_times": {"this_property": ["Our DFT code, r²SCAN single point with Bader charges (6 atoms, 972 k-points): 22 s on 4 vCPUs (AMD EPYC)."]}}